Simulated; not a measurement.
{"formula": "RbLiZn2O3", "space_group": "P4_2/mnm", "property": "effective masses", "method": {"name": "r²SCAN without spin–orbit coupling or phonons, as the bare bands' conductivity masses, averaged over each edge's carriers at 300 K", "program": "The DFT code and BoltzTraP2 26.3.1", "known_error": "We have no test on bands as narrow as its holes', whose masses depend strongly on the functional, and whose real carriers often hop as small polarons, while in our tests the electrons' masses of 12 semiconductors were 8% off HSE06's."}, "notes": ["A carrier's mass is the harmonic mean over directions.", "The distance to the next band is the least at one k-point, among the states within 0.1 eV of the edge.", "The remaining notes are on the crystal's structure and ground state.", "The gap in r²SCAN is typically 20 to 30% too narrow, by our tests."], "structure": {"cell": {"a": 10.308, "c": 3.419}, "sites": [["Rb", "4f", 0.1095, 0.1095, 0], ["Li", "4g", 0.2015, 0.7985, 0], ["Zn", "8i", 0.1718, 0.4271, 0], ["O", "4f", 0.3583, 0.3583, 0], ["O", "8i", 0.1545, 0.6143, 0]], "relaxed_in": "r²SCAN", "starting_structure": "a measured one from the Crystallography Open Database"}, "values": {"electron_mass_mₑ": 0.35, "electron_masses_by_direction_mₑ": {"in the ab plane": 0.35, "along c": 0.34}, "electron_density_of_states_mass_mₑ": 0.34, "effective_density_of_conduction_states_at_300_K_per_cm3": 5e+18, "conduction_bottom_at": "Γ", "distance_to_the_next_conduction_band_eV": 1.24, "hole_mass_mₑ": 3.9, "hole_masses_by_direction_mₑ": {"in the ab plane": 3.4, "along c": 5.2}, "hole_density_of_states_mass_mₑ": 6.1, "effective_density_of_valence_states_at_300_K_per_cm3": 3.7e+20, "valence_top_at": "Γ", "distance_to_the_next_valence_band_eV": 0.0}, "ground_state": {"method": "r²SCAN", "program": "dft", "energy_above_hull_meV_per_atom": 0, "magnetic_order": "none"}, "notes_on_the_results": {"notes": ["Two bands meet at the valence top."]}, "run_times": {"this_property": ["r²SCAN single point with band energies, 6 runs (28 atoms, 32 k-points): from 11 s (bands at 27 k-points) to 33 s (bands at 320 k-points) on 16 vCPUs (AMD EPYC), summing to 2.1 min.", "BoltzTraP2, band interpolation and Boltzmann transport (28 atoms, 12 bands, 279 irreducible k-points): 9 s on 4 vCPUs (Intel Xeon).", "Together these used 34 vCPU-minutes."]}}